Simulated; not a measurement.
{"formula": "Sc7Si2Te2", "space_group": "Imm2", "property": "surface energy and work function", "of": {"face": "(0 1 1)", "terminations": ["Sc, with Sc at 0.19 Å and Te at 0.28 Å beneath it as cut", "Sc, with Sc at 0.42 Å and Te at 0.94 Å beneath it as cut"]}, "method": {"name": "r²SCAN on a slab", "program": "dft", "known_error": "In our r²SCAN tests on four faces of Fe and Ni, work functions were 0.25 to 1.0 eV too low, and Fe's mean surface energy matched measurement; other magnets' are untested."}, "notes": ["The slab was started in the crystal's magnetic order, and no other was tried at the face.", "The surface stress is rough: in our test on one face of a metal, it went from 0.8 to 1.9 N/m with the mesh and the thickness.", "The moments are sizes, for each element's outermost atoms, however deep those lie. Each is within a sphere whose radius is about 0.4 of its atom's shortest bond, so a change in that bond at the face changes the value by that alone.", "The slab's two sides differ, so its energy and stress are their means, and any pair of numbers is in the order of the terminations.", "The slab is bare and stoichiometric. A learned potential (PET-OMat) chose its cut and starting positions, from which r²SCAN relaxed it, with its middle held. A reconstruction may have been missed, and no other thickness was tried.", "The values leave out spin–orbit coupling.", "The remaining notes are on the crystal's structure and ground state.", "r²SCAN can give a metal moments that are too large, or that the real one lacks, and can choose the wrong order."], "caution": "The crystal's structure or ground state is in some doubt; see the notes after the results.", "values": {"mean_surface_energy_J_per_m2": 0.88, "work_function_eV": [3.13, 2.79], "mean_tensile_surface_stress_averaged_over_directions_N_per_m": 1.0, "outer_atoms_move_out_from_slab_middle_A": [{"Sc": -0.15}, {"Sc": -0.19}], "moment_within_spheres_of_topmost_atoms_μB": [{"Sc": 0.18}, {"Sc": 0.01}], "their_moment_within_spheres_in_the_crystal_μB": [{"Sc": 0.09}, {"Sc": 0.07}]}, "structure": {"cell": {"a": 4.006, "b": 13.854, "c": 8.791}, "sites": [["Sc", "2a", 0, 0, 0], ["Sc", "4d", 0, 0.1312, 0.4034], ["Sc", "4d", 0, 0.3162, 0.6147], ["Sc", "4d", 0, 0.3475, 0.2439], ["Si", "4d", 0, 0.2341, 0.9238], ["Te", "2a", 0, 0, 0.661], ["Te", "2b", 0, 0.5, 0.7607]], "relaxed_in": "r²SCAN", "starting_structure": "a calculated one from the Alexandria database", "slab": {"atoms": 44, "thickness_A": 14.8, "surface_cell": {"a": 8.01, "b": 8.45, "gamma": 103.7}}}, "ground_state": {"method": "r²SCAN", "program": "dft", "energy_above_hull_meV_per_atom": 35, "magnetic_order": "antiferromagnetic", "kind_of_order_is_decided_in_this_method": false}, "notes_on_the_results": {"notes": ["The cut breaks 21.3 Sc–Sc (3.23 to 3.64 Å), 9.1 Sc–Te (2.90 to 2.98 Å) and 6.1 Sc–Si (2.95 to 3.22 Å) bonds per nm², for the two new faces together.", "The remaining notes are on the crystal's structure and ground state.", "The magnetic order is undecided, since the lowest states are too close to rank with confidence."]}, "run_times": {"this_property": ["The learned potential PET-OMat, first guess at the structure, which DFT may not use (22 atoms): 12 s on 4 vCPUs (AMD EPYC).", "The learned potential PET-OMat, screening and relaxations of candidate slabs, 4 runs: from 58 s (at most 96 atoms, 1 face) to 3.6 min (at most 96 atoms, 12 faces) on 16 vCPUs (AMD EPYC), summing to 8.0 min.", "r²SCAN relaxation in a fixed cell, 3 runs (spin-polarised, cell with vacuum): from 4.3 min (66 atoms, 15 k-points, 6 steps) to 6.4 min (44 atoms, 25 k-points, 6 steps) on 16 vCPUs (AMD EPYC), summing to 15 min.", "r²SCAN single point, 6 runs (spin-polarised): from 2.8 min (44 atoms, 49 k-points, cell with vacuum) to 8.0 min (66 atoms, 28 k-points, cell with vacuum) on 16 vCPUs (AMD EPYC), summing to 31 min.", "Together these used 15 vCPU-hours.", "These runs were for 3 cuts of its faces together."]}}